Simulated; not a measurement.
{"formula": "Fe3Sn", "space_group": "Pmmn", "property": "magnetic ground state among collinear orders", "method": {"name": "r²SCAN", "program": "dft", "known_error": "On metals of V to Ni other than oxides and halides in our tests, it told rightly whether a magnet has a net moment or is an antiferromagnet in 82 of 96, made strong magnets' net moments 14% too large on average, and gave moments to 13 of 22 that have no magnetic order. Its competing phases and elements may have used any of our builds. Put on one zero, their energies agreed within 0.13 meV per atom in nine of ten, but about one magnetic run in fifty ended in another state."}, "notes": ["The moments are spins alone, and a site's is that within a sphere whose radius is about 0.4 of its atom's shortest bond.", "A label such as Fe1 counts that element's sites, in the structure's order.", "The values with spin–orbit coupling rest on a further run, with no atom moved and the spins started along c. All the others leave it out.", "Moments that are too large can reverse the polarisation's sign, as they do in iron.", "r²SCAN puts the magnetic metals Cr, Fe and Co too low in energy beside many of their compounds, so one that has been made can seem unstable, most of all where that element is among its competing phases. r²SCAN puts grey tin, the reference for Sn, about 0.1 eV per atom too far below white tin, the metal (against the real difference in Mehl et al., arXiv:2010.07168). So a metal's formation energy can be about 0.1 eV too high for each Sn atom, as our fit to measured intermetallics also finds, with a wide scatter. That changes its energy above the hull only where elemental Sn is a competing phase.", "In our tests r²SCAN made most magnetic metals' net moments too large, a few by over half. A weak moment can be several times too large, and even a large one may not be real."], "caution": "Some of these results are doubtful; see the notes after them.", "values": {"magnetic_order": "ferromagnetic", "kind_of_order_is_decided_in_this_method": true, "net_moment_μB_per_formula_unit": 8.04, "magnetisation_T": 1.65, "site_moments_μB": {"Fe1": 2.71, "Fe2": 2.84, "Sn": -0.08}, "spin_polarisation_at_fermi_level_percent": -32, "with_spin_orbit": {"sizes_of_spin_moments_μB": {"Fe": {"from": 2.7, "to": 2.83}}, "net_spin_moment_μB_per_formula_unit": 8.01}, "without_it_on_the_same_k_points": {"sizes_of_spin_moments_μB": {"Fe": {"from": 2.7, "to": 2.83}}, "net_spin_moment_μB_per_formula_unit": 8.01}, "list_of_orders": [{"order": "parallel spins", "energy_meV_per_magnetic_atom": 0}, {"order": "spins opposed in none of the Fe1–Fe2 pairs at 2.46 Å, none of the Fe2–Fe2 pairs at 2.61 Å, none at 2.66 Å and all of the Fe1–Fe2 pairs at 3.05 Å", "energy_meV_per_magnetic_atom": 34}, {"order": "spins opposed in none of the Fe1–Fe2 pairs at 2.46 Å, half of the Fe2–Fe2 pairs at 2.61 Å, none at 2.66 Å and none of the Fe1–Fe2 pairs at 3.05 Å", "energy_meV_per_magnetic_atom": 101}, {"order": "spins opposed in all of the Fe1–Fe2 pairs at 2.46 Å, none of the Fe2–Fe2 pairs at 2.61 Å, none at 2.66 Å and none of the Fe1–Fe2 pairs at 3.05 Å", "energy_meV_per_magnetic_atom": 213}]}, "measured": ["Measured on Fe3Sn (P63/mmc): net moment 1.7 μB/atom (at 2 K, by SQUID magnetometry, on a single crystal).", "Measured on Fe3Sn (P63/mmc): saturation magnetisation 1.48 T (300 K).", "Measured on Fe3Sn (P63/mmc): saturation moment per atom 1.7 μB (single crystal, 2 K, SQUID magnetometry)."], "structure": {"origin_choice": 2, "cell": {"a": 4.385, "b": 5.364, "c": 4.815}, "sites": [["Fe", "2a", 0.25, 0.25, 0.2194], ["Fe", "4e", 0.25, 0.503, 0.646], ["Sn", "2b", 0.25, 0.75, 0.1424]], "relaxed_in": "r²SCAN", "starting_structure": "a guess, made by putting other elements into another crystal's structure, and relaxing or resizing it with learned potentials"}, "ground_state": {"method": "r²SCAN", "program": "dft", "energy_above_hull_meV_per_atom": 115}, "notes_on_the_results": {"notes": ["By their coarse meshes of k-points, the list's energies can be several meV off.", "The polarisation is averaged over about 0.1 eV, and is negative since it favours the minority spin.", "Another structure of this formula, a measured one (COD 1538363) in space group P6_3/mmc, lies 50 meV per atom below the crystal.", "This is the lowest state found from 19 collinear starts. The list's distances and energies, per Fe, are from rougher runs with fewer k-points, on the structure relaxed from parallel spins. With the two compared states relaxed and with the full k-points, the best other state lies 20 meV per Fe higher. The list leaves out further states, from +127 up.", "The best other state, which lay at +34 meV per Fe in the rougher runs, has relaxed into a structure that differs from the ground state's by a strain of up to 1.7% and shifts of up to 0.10 Å. A start with parallel spins that is relaxed from there reaches no clearly lower form."]}}